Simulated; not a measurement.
{"formula": "AgCd2AlTe4", "space_group": "I-42m", "property": "point defect", "of": {"defect": "Mg on Al's site"}, "method": {"name": "r²SCAN+rVV10 supercell at one k-point, searched from several starting structures in PBEsol, corrected for its size, and set against HSE06's band edges", "program": "VASP 6.6.1, with our DFT code for the band edges and the permittivity, and pydefect 0.10.1 for the correction", "known_error": "Twenty-four acceptors' levels were 0.26 eV from measured ones on average, and mostly too deep; formation energies were 0.5 eV off for Schottky and Frenkel pairs, nearly all in halides, and a like calculation of neutral oxygen vacancies was 0.8 eV off."}, "notes": ["Charges from +1 to −1 were calculated, in a supercell of 48 atoms whose images lie 11.9 Å apart. There, at one mean-value k-point, away from Γ, VASP relaxed six defect structures with PBEsol, and then, with r²SCAN+rVV10, the best at each charge that the defect held. A relaxation stops, often at its first step in the second functional, once it is predicted to gain under 4 meV more in the first or 8 meV in the second, and that gain is counted. One that runs out of steps may have up to 50 meV left. The size correction (after Kumagai and Oba) uses a static permittivity of 9.9 to 10.2 by axis.", "The remaining notes are on the crystal's structure and ground state.", "r²SCAN+rVV10 puts Cu's and Ag's filled d levels too high, so such a compound's gap is typically 0.6 to 1.1 eV too narrow, and can close.", "With spin–orbit coupling a gap in r²SCAN+rVV10 is usually too narrow, so it needn't be nearer the real one than the gap without."], "caution": "Some of these results are doubtful; see the notes after them.", "values": {"host_band_gap_eV": 1.82, "stable_charges": [0, -1], "transition_levels": [{"charges": "0/-1", "above_valence_band_eV": 0.07, "below_conduction_band_eV": 1.76, "kind": "probably a shallow acceptor"}], "formation_energy_with_fermi_level_at_valence_band_top_eV": {"0": 1.07, "-1": 1.14}, "formation_energy_with_fermi_level_in_mid_gap_eV": 0.23, "growth_for_these_energies": {"favours_the_defect": "most", "chemical_potentials_from_elements_at_0_K_eV": {"Mg": -1.97, "Al": -1.34}, "in_equilibrium_with": ["solid CdTe from the Materials Project", "solid Ag₂Te from the Materials Project", "solid MgTe from the Materials Project", "solid MgTe₂ from the Materials Project"]}, "unpaired_electrons": {"0": 1, "-1": 0}}, "structure": {"cell": {"a": 6.43, "c": 12.526}, "sites": [["Ag", "2a", 0, 0, 0], ["Cd", "4d", 0, 0.5, 0.25], ["Al", "2b", 0, 0, 0.5], ["Te", "8i", 0.2391, 0.2391, 0.3825]], "relaxed_in": "r²SCAN+rVV10", "starting_structure": "a calculated one, made by putting other elements into a structure from the Materials Project or the Crystallography Open Database and relaxing it with the learned potential PET-OMat"}, "ground_state": {"method": "r²SCAN+rVV10", "program": "our DFT code", "energy_above_hull_meV_per_atom": 1, "magnetic_order": "none"}, "notes_on_the_results": {"notes": ["Aligned by the mean electrostatic potential, HSE06's valence-band top lies 0.27 eV below r²SCAN+rVV10's, and its conduction-band bottom 0.15 eV above r²SCAN+rVV10's, whose gap is 1.40 eV with the supercell's settings. These values leave out spin–orbit coupling, which narrows the ground state's gap by 0.20 eV. Unless it is said below, a deep level stays put while those edges move, so its depth changes by that edge's shift.", "At a charge of 0 the hole has a wide orbital made of the band's own states, so that hole's energy is counted from the valence-band top, and moves with it from r²SCAN to HSE06.", "At a charge of −1, it has 4 Te at 2.74 Å, where Al had 4 Te at 2.63 Å. At a charge of 0, with one unpaired electron, it has 4 Te at 2.74 to 2.77 Å, where Al had 4 Te at 2.63 Å.", "With the Fermi level less than 0.69 eV below the conduction-band bottom its energy is below zero, so it would form until it had pushed the Fermi level back.", "The level (0/−1) is probably shallow, since nearly all of its depth is the correction for the cell's size. Only the nearest neighbours are listed, so longer bonds may be left out."]}, "run_times": {"this_property": ["Our DFT code, r²SCAN single point, 2 runs (8 atoms): 5 s (32 k-points) and 8 s (147 k-points) on 4 vCPUs.", "Our DFT code, r²SCAN single point with band energies, 3 runs (8 atoms): from 6 s (32 k-points, bands at 3 k-points) to 9 s (75 k-points, bands at 4 k-points) on 4 vCPUs, summing to 24 s.", "Our DFT code, HSE06 single point with band energies (8 atoms, 75 k-points, bands at 1 k-point): 62 s on 16 vCPUs (AMD EPYC).", "Our DFT code, r²SCAN DFPT Γ-point phonons, permittivity and Born charges with their ground state (8 atoms, 5×5×5 k-mesh, further k-points of its own for the field's response): 63 s on 16 vCPUs (AMD EPYC).", "pydefect, finite-size charge corrections, 5 runs: 2 to 3 s each on 4 vCPUs, summing to 12 s.", "Its runs, timed or not, include those on the perfect crystal, and any on an element, but not those behind its hull of competing phases."]}}